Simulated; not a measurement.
{"formula": "GeSi", "space_group": "P6_3mc", "property": "dielectric response", "method": {"name": "r²SCAN perturbation theory, at 0 K", "program": "dft", "known_error": "In our tests against measurements, in r²SCAN, electronic permittivities of main-group and closed-shell compounds were typically 4% too high (65 crystals), and static ones under 20 were 4% off (85, mostly measured at room temperature)."}, "notes": ["In our tests on crystals that have gaps under 1.5 eV and no Pb or Bi, the electronic permittivity was up to 40% off.", "The indices and the reflectance, at normal incidence, hold well below the gap and above the vibrations, and the polarisability is by Clausius and Mossotti's relation. A single permittivity is a mean over directions, and the single index and the reflectance follow from the mean electronic permittivity. The principal indices are listed lowest first, and the birefringence is their spread.", "Tensors have x along a and y in the plane of a and b, and a Born tensor is that of the atom at its site's listed position, with a row for each direction of the field.", "The listed frequencies are harmonic, at Γ and transverse, with each degenerate set given once. Stability away from Γ wasn't calculated.", "The static permittivity is for a cell that keeps its shape, so it leaves out any part from a piezoelectric strain."], "caution": "Some of these results are doubtful; see the notes after them.", "values": {"static_permittivity": 12.6, "electronic_permittivity": 12.6, "ionic_permittivity": 0.01, "refractive_index": 3.55, "principal_refractive_indices": [3.505, 3.505, 3.642], "birefringence": 0.137, "reflectance_below_the_gap": 0.314, "electronic_polarisability_Å3_per_formula_unit": 8.08, "static_permittivity_tensor": [[12.3, 0, 0], [0, 12.3, 0], [0, 0, 13.3]], "electronic_permittivity_tensor": [[12.3, 0, 0], [0, 12.3, 0], [0, 0, 13.3]], "born_charges_e": [{"site": "Ge", "mean": -0.16, "tensor": [[-0.16, 0, 0], [0, -0.16, 0], [0, 0, -0.17]]}, {"site": "Si", "mean": 0.16, "tensor": [[0.16, 0, 0], [0, 0.16, 0], [0, 0, 0.17]]}], "infrared_active_frequencies_cm-1": [412, 412], "permittivity_that_each_adds": [0.0, 0.01], "other_optical_frequencies_cm-1": [78, 237, 393, 399], "highest_polar_longitudinal_frequency_cm-1": 412}, "measured": ["Measured on Si0.5Ge0.5 (diamond-type random alloy, Fd-3m): highest zone-centre phonon 490 cm⁻¹ (film, 300 K, Raman scattering)."], "structure": {"cell": {"a": 3.905, "c": 6.454}, "sites": [["Ge", "2b", "1/3", "2/3", 0], ["Si", "2b", "1/3", "2/3", 0.374]], "relaxed_in": "r²SCAN", "starting_structure": "a calculated one from the Materials Project"}, "ground_state": {"method": "r²SCAN", "program": "dft", "energy_above_hull_meV_per_atom": 28, "magnetic_order": "none"}, "notes_on_the_results": {"notes": ["The k-mesh may be coarse for the vibrations. It wasn't refined further, since a small error in their forces would change the static permittivity by under 4%.", "The least direct gap is only 0.79 eV in r²SCAN, whose gaps are usually too narrow, so the electronic permittivity and the figures that grow with it may be too large. In our tests r²SCAN's ε∞ was 7% above measurement in GaAs, but 29% in Cu₂O, whose band edge has d states.", "The lowest optical vibration's kinetic energy is 74% Ge and 26% Si, and the highest one's 72% Si and 28% Ge.", "The remaining notes are on the crystal's structure and ground state.", "Another structure of this formula, one from the Materials Project in space group P2_1, lies 19 meV per atom below the crystal.", "At its size, the gap in r²SCAN is typically 20 to 40% too narrow, by our tests, and can be under half the real one."]}, "run_times": {"this_property": ["r²SCAN DFPT Γ-point phonons, permittivity and Born charges with their ground state (4 atoms, 600 k-points, further k-points of its own for the field's response): 30 s on 16 vCPUs (AMD EPYC)."]}}